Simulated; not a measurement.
{"film": "amorphous In–Ga–Zn oxide (In:Ga:Zn = 1:3:6)", "defect": "none", "method": "Plane-wave PAW DFT in VASP 6.6.1, with the potentials In_d, Ga_d_GW, Zn, O and H, at 450 eV, in a periodic amorphous cell of about 72 metal atoms, made self-consistent at the one k-point (¼, ¼, ¼). Each run begins with a rough one in PBEsol, which in a charged cell gives a BRMIX warning, as it starts from neutral atoms. Every run is a single point at a structure that r²SCAN relaxed in our DFT code, in a cell that a learned potential had quenched. r²SCAN and LAK are meta-GGAs, and HSE06 is a screened hybrid. A quadrupole coupling, as NMR sees it, is C_Q = eQV_zz/h, where V_zz is the largest principal value in size of the electric field gradient at the nucleus, with the atoms at rest and no spin. η is that tensor's asymmetry, from 0 to 1, and near 1 the sign of C_Q means little. Q is 2.85783 for ²H, −25.58 for ¹⁷O, 772 for ¹¹⁵In, 107 for ⁷¹Ga and 122 for ⁶⁷Zn, in mb (Pyykkö, Mol. Phys. 116, 1328, 2018), the last good to 8%. The cores are frozen, so their polarisation is left out. Semicore r²SCAN frees the s and p shells under the metals' d shells, with their _sv_GW potentials at 520 eV. In, Ga and Zn count as bonded to O within 2.65, 2.35 and 2.5 Å, and to H within 2.45, 2.2 and 2.25, and H to O within 1.3.", "film's_making": "The film is modelled by 8 cubic, periodic and stoichiometric cells of 154 atoms, with no surface and no hydrogen of their own. A learned potential cooled each from a melt, at 10 K/ps from 1,900 to 700 K, at no pressure. r²SCAN relaxed the cells to zero pressure, though a cube keeps a shear stress of about 1 GPa, and aged them: it put a vacancy (neutral, and +2) or a proton at each O, or a hydride beside each metal atom, relaxed, undid that and relaxed again, and kept any form that was over 0.04 eV lower with no O–O or metal–metal bond. A wider search can still find lower ones. A sputtered or ALD film isn't made so, and its structure may differ.", "known_errors": "Against PySCF's r²SCAN with all electrons in 11 small molecules, the gradients at In, Ga and Zn were on average 10 to 12% too small with the usual potentials, and 2 to 4% with semicore ones, which free the next s and p shells. With either they were about 4% too small at O, and 3% too large at H. In four cells of amorphous InGaZnO₄, semicore potentials raised In's by 10%, Ga's by 9% and Zn's by 4%. No value here is corrected for that. In five defects' cells with the usual potentials, a cutoff of 600 eV or four k-points moved an element's in r²SCAN by under 1% on average. No larger cell was tried, and no second code has repeated a film.", "lab_check": "Against seven measured couplings of Zn, Ga and O in crystalline oxides and hydroxides, r²SCAN's median miss was 20%, which misses our bar of 15%, LAK's 20% and HSE06's 18%. r²SCAN's were 20 to 26% too small at three Ga, 43% at the one Zn, and up to 17% too large at three O. With semicore potentials, which we tried afterwards, its median miss was 18%. We found none at In or H, or in a film.", "series": "Quadrupole couplings: perfect cells of amorphous In–Ga–Zn oxide (In:Ga:Zn = 1:3:6)", "cell": {"name": "cell 7", "atoms": "In7 Ga21 Zn42 O84", "side_Å": 12.59, "film's_density_g/cm³": 5.44}, "¹¹⁵In": {"columns": "the atom (and its neighbours), its shortest and longest bonds in Å, C_Q in MHz in r²SCAN, LAK, HSE06 and semicore r²SCAN, and η in r²SCAN", "rows": ["0 (4 O) 2.01 2.11 -272 -269 -290 -295 0.80", "1 (6 O) 2.07 2.36 236 -233 248 247 0.99", "2 (5 O) 2.10 2.29 154 154 164 182 0.44", "3 (5 O) 2.07 2.34 219 217 231 235 0.39", "4 (5 O) 2.06 2.18 84 84 -88 100 0.98", "5 (4 O) 2.02 2.09 -132 -130 -140 -152 0.62", "6 (5 O) 2.02 2.20 167 165 176 180 0.85"], "mean_size_of_C_Q_MHz": {"all": {"r²SCAN": 181, "LAK": 179, "HSE06": 191, "semicore r²SCAN": 199}, "the 4 with 5 O": {"r²SCAN": 156, "LAK": 155, "HSE06": 165, "semicore r²SCAN": 174}}}, "⁷¹Ga": {"columns": "the atom (and its neighbours), its shortest and longest bonds in Å, C_Q in MHz in r²SCAN, LAK, HSE06 and semicore r²SCAN, and η in r²SCAN", "rows": ["7 (4 O) 1.83 1.93 17.0 17.2 17.7 18.1 0.37", "8 (4 O) 1.81 1.90 -12.3 -12.3 -12.9 -13.2 0.94", "9 (4 O) 1.83 1.87 10.7 10.7 11.1 11.7 0.80", "10 (4 O) 1.82 1.90 18.3 18.2 18.8 19.9 0.36", "11 (5 O) 1.87 2.01 -7.9 -7.9 -8.3 -8.7 0.74", "12 (4 O) 1.82 1.86 12.0 11.8 12.5 12.7 0.62", "13 (4 O) 1.84 1.87 15.4 15.3 15.8 17.2 0.30", "14 (4 O) 1.82 1.86 10.8 10.8 11.2 11.9 0.67", "15 (4 O) 1.82 1.89 17.0 17.0 17.8 18.5 0.43", "16 (4 O) 1.82 1.93 20.3 20.6 21.0 21.8 0.55", "17 (4 O) 1.82 1.94 19.4 19.5 20.2 20.7 0.38", "18 (4 O) 1.84 1.89 16.8 16.7 17.4 18.5 0.51", "19 (4 O) 1.83 1.87 -7.4 -7.2 -7.5 -8.1 0.49", "20 (4 O) 1.79 1.88 -16.6 -16.6 -17.3 -18.1 0.58", "21 (4 O) 1.81 1.86 -12.9 -12.9 -13.6 -14.2 0.24", "22 (4 O) 1.83 1.89 8.5 8.4 8.7 8.9 0.84", "23 (4 O) 1.82 1.88 -14.1 -14.0 -14.7 -15.8 0.33", "24 (4 O) 1.82 1.92 16.6 16.6 17.2 18.2 0.65", "25 (4 O) 1.80 1.88 -14.5 -14.5 -15.2 -15.9 0.08", "26 (4 O) 1.82 1.89 13.0 13.2 13.7 13.7 0.37", "27 (4 O) 1.80 1.89 18.3 18.2 19.2 19.9 0.48"], "mean_size_of_C_Q_MHz": {"all": {"r²SCAN": 14.3, "LAK": 14.3, "HSE06": 14.8, "semicore r²SCAN": 15.5}, "the 20 with 4 O": {"r²SCAN": 14.6, "LAK": 14.6, "HSE06": 15.2, "semicore r²SCAN": 15.8}}}, "⁶⁷Zn": {"columns": "the atom (and its neighbours), its shortest and longest bonds in Å, C_Q in MHz in r²SCAN, LAK, HSE06 and semicore r²SCAN, and η in r²SCAN", "rows": ["28 (4 O) 1.99 2.05 -12.9 -13.1 -13.3 -13.8 0.76", "29 (4 O) 1.94 2.08 18.8 19.2 19.0 19.7 0.57", "30 (4 O) 1.89 2.03 -19.0 -19.2 -19.8 -19.0 0.62", "31 (4 O) 1.92 2.05 20.9 21.4 21.6 21.8 0.94", "32 (4 O) 1.94 2.04 22.4 22.8 22.9 22.4 0.72", "33 (4 O) 1.94 2.05 11.3 11.4 11.6 11.4 0.77", "34 (4 O) 1.94 2.10 24.5 25.0 25.0 25.3 0.33", "35 (4 O) 1.89 2.09 -26.5 26.6 -27.5 -26.2 0.99", "36 (4 O) 1.91 2.10 25.2 25.6 25.7 25.6 0.41", "37 (5 O) 1.90 2.32 -13.7 -13.8 -14.1 -13.7 0.91", "38 (4 O) 1.90 2.04 19.7 20.2 20.1 19.8 0.80", "39 (4 O) 1.90 2.02 -15.5 -15.7 -16.0 -15.4 0.56", "40 (4 O) 1.86 2.21 33.2 33.8 34.1 33.8 0.72", "41 (4 O) 1.94 2.05 9.4 9.4 9.6 9.9 0.82", "42 (4 O) 1.93 2.02 10.2 10.3 10.4 10.4 0.64", "43 (4 O) 1.90 2.06 25.0 25.3 25.6 25.5 0.70", "44 (4 O) 1.91 2.01 -15.4 -15.5 -15.9 -16.7 0.79", "45 (4 O) 1.87 2.14 -30.1 -30.3 -31.6 -31.3 0.87", "46 (4 O) 1.87 2.13 -25.3 -25.6 -26.4 -25.7 0.84", "47 (4 O) 1.92 2.02 9.2 9.2 9.6 9.5 0.70", "48 (4 O) 1.92 2.11 28.0 28.5 28.4 29.2 0.89", "49 (3 O) 1.84 1.90 60.0 60.9 60.4 61.3 0.19", "50 (5 O) 1.94 2.22 -16.4 -16.7 -17.0 -17.5 0.59", "51 (4 O) 1.89 2.12 -22.0 -22.3 -23.1 -23.2 0.04", "52 (4 O) 1.87 2.06 27.8 28.3 28.2 27.9 0.37", "53 (4 O) 1.90 2.12 -23.5 -23.7 -24.4 -24.2 0.93", "54 (5 O) 2.03 2.24 17.6 18.2 17.8 18.4 0.46", "55 (4 O) 1.95 2.05 18.7 18.9 19.1 19.9 0.60", "56 (4 O) 1.92 2.07 24.9 25.4 25.2 26.6 0.38", "57 (4 O) 1.89 2.06 27.6 28.0 28.2 28.5 0.21", "58 (4 O) 1.92 2.05 27.5 27.9 27.7 29.2 0.45", "59 (4 O) 1.96 1.99 -11.8 -12.1 -12.4 -12.7 0.69", "60 (4 O) 1.96 2.04 -15.7 -15.9 -16.3 -16.4 0.83", "61 (4 O) 1.93 1.97 9.9 10.2 10.2 10.5 0.27", "62 (4 O) 1.92 2.11 28.7 29.2 29.1 29.7 0.53", "63 (4 O) 1.93 2.00 -14.4 -14.6 -15.1 -14.5 0.68", "64 (4 O) 1.97 2.09 23.8 24.3 23.9 25.5 0.46", "65 (4 O) 1.91 2.33 33.1 33.7 33.8 34.1 0.47", "66 (4 O) 1.92 1.99 16.0 16.2 16.4 16.8 0.83", "67 (4 O) 1.89 2.07 15.4 15.6 15.9 16.0 0.21", "68 (4 O) 1.93 2.02 16.6 16.9 16.8 16.6 0.67", "69 (4 O) 1.89 2.01 18.4 18.5 18.9 18.7 0.30"], "mean_size_of_C_Q_MHz": {"all": {"r²SCAN": 21.1, "LAK": 21.4, "HSE06": 21.6, "semicore r²SCAN": 21.8}, "the 38 with 4 O": {"r²SCAN": 20.5, "LAK": 20.8, "HSE06": 21.0, "semicore r²SCAN": 21.1}, "the 3 with 5 O": {"r²SCAN": 15.9, "LAK": 16.2, "HSE06": 16.3, "semicore r²SCAN": 16.5}}}, "¹⁷O": {"columns": "the atom (and its neighbours), its shortest and longest bonds in Å, C_Q in MHz in r²SCAN, LAK, HSE06 and semicore r²SCAN, and η in r²SCAN", "rows": ["70 (GaZn3) 1.88 2.04 2.48 2.36 2.57 2.48 0.48", "71 (GaZn2) 1.80 1.99 3.61 3.33 3.77 3.60 0.37", "72 (InGaZn) 1.82 2.03 4.65 4.31 4.85 4.64 0.23", "73 (Zn4) 1.97 2.07 1.97 1.88 2.05 1.97 0.87", "74 (In3Zn) 2.08 2.24 -3.03 -2.81 -3.22 -3.02 0.42", "75 (InGaZn) 1.84 2.10 4.75 4.40 4.95 4.74 0.16", "76 (Ga2Zn) 1.81 2.04 4.47 4.07 4.69 4.48 0.90", "77 (Ga2Zn2) 1.87 2.05 3.46 3.37 -3.53 3.46 0.97", "78 (Zn5) 1.87 2.22 3.52 3.36 3.62 3.50 0.58", "79 (GaZn3) 1.93 2.07 1.19 1.15 1.26 1.20 0.14", "80 (GaZn3) 1.87 2.24 3.08 2.96 3.16 3.08 0.91", "81 (GaZn2) 1.81 1.94 4.31 4.06 4.47 4.31 0.69", "82 (Zn3) 1.86 1.89 4.38 4.17 4.54 4.37 0.09", "83 (GaZn2) 1.80 1.94 5.05 4.68 5.24 5.05 0.44", "84 (Ga2Zn) 1.81 1.97 4.64 4.25 4.87 4.65 0.59", "85 (GaZn3) 1.87 2.11 2.70 2.59 2.79 2.70 0.75", "86 (InGaZn2) 1.85 2.30 -4.04 -3.82 -4.21 -4.05 0.24", "87 (InZn2) 1.92 2.02 5.52 5.04 5.79 5.52 0.36", "88 (In3Zn) 2.03 2.34 4.38 4.08 4.59 4.37 0.59", "89 (InGaZn2) 1.85 2.32 3.17 2.95 3.31 3.16 0.95", "90 (Ga2Zn) 1.82 1.98 5.49 5.08 5.69 5.50 0.36", "91 (Zn4) 1.93 2.11 1.49 1.41 1.52 1.47 0.35", "92 (Zn4) 1.95 2.12 4.38 4.16 4.52 4.36 0.21", "93 (Ga2Zn) 1.82 2.05 5.40 4.99 5.60 5.41 0.51", "94 (Ga2Zn) 1.84 1.93 5.97 5.58 6.17 5.99 0.48", "95 (InZn2) 1.92 2.07 3.86 3.52 4.08 3.87 0.57", "96 (Ga2Zn) 1.84 1.99 5.18 4.82 5.41 5.19 0.23", "97 (In2Zn) 1.95 2.13 2.49 2.22 2.65 2.50 0.32", "98 (InGaZn) 1.82 2.06 4.95 4.58 5.17 4.95 0.59", "99 (GaZn2) 1.85 1.96 5.44 5.05 5.60 5.45 0.22", "100 (InZn3) 1.96 2.11 1.16 1.12 1.20 1.16 0.75", "101 (InZn3) 1.90 2.07 -1.28 -1.19 -1.35 -1.27 0.87", "102 (GaZn3) 1.90 2.12 1.28 1.22 1.34 1.28 0.83", "103 (InGa2) 1.86 2.09 5.71 5.27 5.94 5.71 0.33", "104 (GaZn3) 1.97 2.05 -2.18 -2.04 -2.28 -2.18 0.57", "105 (InGaZn) 1.82 2.06 5.60 5.18 5.84 5.60 0.36", "106 (InGaZn) 1.83 2.10 4.13 3.94 4.26 4.11 0.95", "107 (Ga3) 1.85 1.93 5.48 5.12 5.69 5.50 0.37", "108 (GaZn2) 1.82 1.94 -3.05 -2.90 -3.16 -3.06 0.95", "109 (GaZn2) 1.87 1.96 4.94 4.66 5.05 4.94 0.51", "110 (InGaZn) 1.81 2.07 5.49 4.96 5.76 5.49 0.27", "111 (Ga2Zn) 1.84 2.09 5.60 5.16 5.85 5.61 0.56", "112 (GaZn3) 1.92 2.09 2.37 2.16 2.46 2.37 0.21", "113 (InGaZn2) 1.94 2.20 2.54 2.36 2.68 2.53 0.83", "114 (Ga2Zn) 1.86 2.02 5.74 5.33 5.99 5.75 0.22", "115 (Ga3) 1.86 1.89 5.53 5.15 5.77 5.55 0.11", "116 (Ga2Zn) 1.87 1.97 3.93 3.68 4.10 3.94 0.91", "117 (GaZn3) 1.87 2.06 -2.33 -2.27 -2.37 -2.33 0.70", "118 (GaZn3) 1.89 2.33 2.45 2.28 2.56 2.44 0.40", "119 (Zn4) 1.94 2.02 2.31 2.16 2.38 2.29 0.59", "120 (Zn3) 1.87 1.92 -2.09 -1.98 -2.16 -2.09 0.95", "121 (Zn4) 1.97 2.00 1.73 1.62 1.80 1.72 0.55", "122 (GaZn2) 1.82 1.91 5.05 4.71 5.22 5.06 0.49", "123 (Zn4) 1.89 2.05 -1.95 -1.91 -1.98 -1.93 0.69", "124 (GaZn2) 1.83 1.96 5.30 4.88 5.50 5.31 0.73", "125 (Ga2Zn) 1.84 1.97 5.32 4.90 5.51 5.33 0.50", "126 (GaZn2) 1.84 1.94 3.16 2.98 3.28 3.17 0.39", "127 (Ga2Zn) 1.83 1.99 5.37 5.04 5.54 5.38 0.76", "128 (InGaZn) 1.84 2.16 5.14 4.76 5.35 5.14 0.62", "129 (InZn3) 1.92 2.14 3.29 3.15 3.42 3.27 0.41", "130 (InGaZn2) 1.83 2.36 -3.51 -3.36 -3.64 -3.52 0.55", "131 (InGaZn) 1.85 2.13 3.36 3.03 3.53 3.37 0.56", "132 (Ga2Zn) 1.83 1.94 5.67 5.34 5.84 5.67 0.30", "133 (InZn3) 1.93 2.12 0.88 0.82 0.95 0.86 0.88", "134 (InGaZn) 1.82 2.06 5.41 4.95 5.66 5.41 0.21", "135 (GaZn3) 1.84 2.14 -2.26 -2.14 -2.35 -2.27 0.68", "136 (GaZn3) 1.88 2.10 -1.85 -1.77 -1.96 -1.86 0.94", "137 (Zn4) 1.94 2.05 -1.79 -1.73 -1.81 -1.78 0.07", "138 (Ga2Zn) 1.85 1.99 5.93 5.51 6.14 5.95 0.27", "139 (GaZn3) 1.87 2.04 -3.21 -3.06 -3.33 -3.22 0.36", "140 (Ga3) 1.89 1.90 6.11 5.73 6.31 6.13 0.20", "141 (GaZn3) 1.84 2.12 -2.22 -2.00 -2.35 -2.24 0.78", "142 (GaZn3) 1.83 2.06 2.83 2.70 2.94 2.82 0.61", "143 (Ga2Zn) 1.82 2.03 5.14 4.79 5.32 5.15 0.50", "144 (InGaZn) 1.85 2.01 5.07 4.66 5.32 5.06 0.65", "145 (GaZn2) 1.82 1.92 5.33 5.04 5.48 5.33 0.34", "146 (GaZn2) 1.83 1.93 4.00 3.79 4.12 4.00 0.46", "147 (GaZn2) 1.82 1.93 5.07 4.68 5.27 5.08 0.51", "148 (InGaZn) 1.79 2.10 4.91 4.47 5.20 4.91 0.28", "149 (InZn2) 1.89 2.02 4.46 4.04 4.75 4.46 0.46", "150 (InGaZn) 1.82 2.08 5.01 4.60 5.22 5.01 0.14", "151 (InGaZn2) 1.86 2.18 2.69 2.48 2.79 2.69 0.81", "152 (InZn3) 1.94 2.29 2.89 2.79 2.99 2.86 0.44", "153 (GaZn3) 1.90 2.22 -3.09 -2.92 -3.22 -3.10 0.72"], "mean_size_of_C_Q_MHz": {"all": {"r²SCAN": 3.85, "LAK": 3.59, "HSE06": 4.0, "semicore r²SCAN": 3.85}, "the 48 with 3 metals": {"r²SCAN": 4.84, "LAK": 4.49, "HSE06": 5.03, "semicore r²SCAN": 4.84}, "the 35 with 4 metals": {"r²SCAN": 2.5, "LAK": 2.36, "HSE06": 2.6, "semicore r²SCAN": 2.49}}}, "run_times": ["r²SCAN ground state, with core levels and field gradients, in VASP (154 atoms): 504 s on 16 vCPUs (AMD EPYC).", "LAK ground state, with core levels and field gradients, in VASP (154 atoms): 756 s on 16 vCPUs (AMD EPYC).", "HSE06 ground state, with core levels and field gradients, in VASP (154 atoms): 3,513 s on 16 vCPUs (AMD EPYC).", "semicore r²SCAN ground state, with core levels and field gradients, in VASP (154 atoms): 1,807 s on 16 vCPUs (AMD EPYC)."]}